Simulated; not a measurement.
{"material": "an amorphous solid of 59.2% SiO₂, 40.8% CaO by moles", "nominal_atomic_percent": {"Ca": 15.74, "O": 61.42, "Si": 22.84}, "how_its_cells_were_made": "The learned potential PET-MAD-S 1.6 cooled 6 melts of about 101 atoms (starting temperature 3500 to 4100 K) at 78 to 89 K/ps, with its pressure corrected to DFT's, to 45% of their starting temperature, and then to 300 K in a few ps. VASP, in r²SCAN+rVV10 without spin, then relaxed each glass's atoms and volume at 0 K. Springs kept the hot anions from pairing. So fast a quench leaves more disorder than a real glass has, and the composition may really crystallise or unmix.", "cell": "Number 4 of 6. One cell's values scatter about the glass's.", "atoms_in_the_cell": {"Ca": 16, "O": 62, "Si": 23}, "structure": {"method": "A learned potential's quench, last relaxed in r²SCAN+rVV10 by our DFT code.", "cubic_cell_side_angstrom": 11.201, "positions_angstrom": {"Ca": [[10.28, 7.15, 5.17], [5.08, 8.15, 11.14], [7.57, 10.52, 1.26], [3.72, 11.15, 6.6], [6.15, 2.61, 6.09], [0.92, 5.2, 2.08], [3.66, 8.89, 3.07], [10.32, 2.03, 10.67], [10.04, 7.99, 1.8], [2.45, 10.56, 9.55], [10.24, 1.36, 3.34], [10.61, 4.04, 5.91], [4.69, 5.29, 3.15], [7.77, 10.55, 4.66], [5.77, 5.9, 8.56], [0.76, 8.0, 8.04]], "O": [[0.84, 7.09, 1.01], [6.14, 8.49, 4.66], [3.6, 0.4, 3.55], [8.07, 1.08, 3.17], [3.06, 6.74, 3.74], [6.91, 1.89, 1.06], [5.52, 7.83, 2.14], [6.98, 6.36, 3.57], [5.75, 10.35, 11.05], [8.75, 5.07, 4.84], [0.53, 9.61, 1.2], [2.55, 6.81, 6.35], [8.98, 11.03, 7.1], [7.31, 6.72, 6.21], [10.79, 1.81, 7.01], [8.47, 2.24, 5.97], [7.84, 3.74, 2.72], [3.02, 8.8, 0.8], [6.83, 3.93, 7.95], [7.19, 9.28, 6.81], [3.65, 9.16, 5.35], [10.01, 10.82, 4.61], [6.0, 4.61, 5.13], [3.06, 4.51, 4.93], [8.7, 1.93, 8.61], [0.95, 0.58, 10.83], [4.51, 6.04, 10.4], [1.42, 10.75, 4.65], [5.86, 1.6, 9.89], [6.91, 7.5, 9.55], [2.74, 4.13, 10.17], [5.01, 7.61, 6.98], [10.39, 3.54, 3.61], [1.85, 2.19, 4.37], [1.56, 3.28, 6.71], [5.68, 2.17, 3.36], [0.71, 2.82, 9.12], [9.03, 8.91, 8.71], [1.21, 8.71, 10.06], [5.15, 3.7, 0.15], [5.73, 0.41, 5.3], [9.47, 6.66, 9.81], [8.55, 8.67, 0.15], [0.34, 3.8, 0.26], [0.54, 5.42, 9.33], [9.73, 5.82, 2.49], [3.92, 2.24, 6.07], [4.55, 10.91, 8.69], [0.74, 5.66, 4.74], [10.06, 0.52, 1.18], [7.67, 3.47, 10.42], [11.13, 8.6, 3.73], [2.81, 8.96, 7.82], [11.19, 9.01, 6.23], [1.93, 0.78, 7.81], [1.19, 0.73, 2.32], [10.44, 6.23, 7.27], [3.28, 4.95, 1.44], [7.21, 10.82, 8.97], [9.43, 4.29, 8.64], [5.89, 10.65, 2.86], [8.05, 8.8, 2.96]], "Si": [[2.29, 6.01, 4.93], [6.72, 7.95, 3.19], [0.4, 0.0, 1.01], [9.21, 1.43, 7.11], [1.48, 8.44, 0.41], [5.76, 11.16, 9.68], [7.16, 2.25, 2.63], [8.1, 9.99, 7.97], [1.05, 2.06, 7.72], [1.13, 4.1, 10.1], [2.03, 0.71, 3.71], [5.24, 0.58, 3.77], [9.2, 4.54, 3.26], [0.03, 9.79, 4.82], [2.69, 3.04, 5.52], [10.23, 5.7, 8.77], [3.88, 4.77, 11.17], [8.42, 7.94, 9.94], [7.21, 5.6, 5.0], [6.32, 2.69, 10.97], [6.35, 8.06, 6.19], [8.05, 3.45, 8.83], [3.44, 8.2, 6.58]]}}, "density": {"method": "The volume that VASP's r²SCAN+rVV10 gave after the learned potential's quench.", "known_error": "It was 4% from the measured density (root mean square) in 45 oxide glasses and dense films.", "g_per_cm3": 2.69}, "thermal_conductivity": {"method": "Calculated by the harmonic theory of Allen and Feldman, in r²SCAN+rVV10 without spin, by our plane-wave PAW DFT code. That relaxed the cell's atoms again at its volume, to 0.003 eV/Å, and found its force constants by perturbation theory, at 500 eV and Γ. They were interpolated to 4×4×4 wavevectors, with the long-ranged forces of the Born charges. A mode's diffusivity sums its couplings to the others by the heat flux, and we gave that sum's delta function a Gaussian's standard deviation of 1.3 meV, which is four spacings of the lower half of the modes. The modes have Bose–Einstein statistics, and the structure is frozen at every temperature. Anharmonicity, the long free paths of sound waves, any electrons' heat and a film's interfaces are left out.", "known_error": "It usually reads low, and it failed its check on films. For about 55 bulk oxide glasses at room temperature, it gave a median 0.8 of the measured value, and 0.65 to 1.1 for eight in ten. About a quarter of those were measured as diffusivities, which we multiplied by our own heat capacities. For 19 oxide and nitride films the median was 0.8 too, but that range was 0.5 to 1.6, and it predicted the changes between one laboratory's films no better than assuming none. In–Zn and In–Ga–Zn oxides read 0.45 to 0.75, and no oxide of Hf or Zr could be checked. Other temperatures are nearly unchecked, and the cold values can be much lower still, as Si₃N₄'s was at 100 K.", "at_300_k_w_per_m_k": 0.896, "along_x_y_and_z_at_300_k_w_per_m_k": [0.942, 0.963, 0.783], "by_temperature_w_per_m_k": {"100 K": 0.502, "150 K": 0.669, "200 K": 0.774, "250 K": 0.845, "300 K": 0.896, "400 K": 0.965, "500 K": 1.01, "600 K": 1.03}}, "dielectric_response": {"method": "Perturbation theory in r²SCAN+rVV10 by our DFT code, on a shifted 2×2×2 mesh, with the ions' part from the harmonic modes at Γ. One soft mode can dominate that part in a cell.", "known_error": "These weren't themselves checked against measurements. In 356 oxide cells both constants were a median 2% above those of a method in VASP, whose static constant erred by about 25% against measured oxides. That one was 1.6 to 1.8 times too high for five of nine films with much La or Zr, and only 0.4 to 0.6 of the four highest measured constants, those of Nb₂O₅, SrTa₂O₆, LaLuO₃ and a bismuth borate.", "electronic_dielectric_constant": 2.58, "static_dielectric_constant": 8.48, "mean_born_charges_e": {"Ca": 2.35, "O": -1.76, "Si": 3.11}}, "run_times": ["r²SCAN+rVV10 relaxation, perturbation theory with a field and Allen–Feldman sums in our DFT code (101 atoms): 455 s on 16 vCPUs (AMD EPYC)."]}